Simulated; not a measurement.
{"formula": "Bi2O2S", "space_group": "Pnnm", "property": "vacancy", "of": {"defect": "O vacancy", "charge": 0}, "method": {"name": "r²SCAN supercell, relaxed in a fixed cell", "program": "dft", "known_error": "In 25 pure metals the vacancy's energy was 0.3 eV from the measured one on average and up to 1.1 eV off, and O's in twelve oxides 0.8 eV and up to 1.9; no alloy or metallic compound was checked, and of magnetic compounds only two oxides, whose O vacancies were 0.3 and 0.9 eV too high."}, "notes": ["It is in a supercell of 80 atoms that repeats every 11.0 Å.", "In the compound the chemical potential of O is at most its element's, and wherever it is lower, the vacancy costs less by as much.", "Only the neutral defect was calculated, though in a crystal with a gap a charged one may cost less.", "The values leave out spin–orbit coupling.", "The remaining notes are on the crystal's structure and ground state.", "Without spin–orbit coupling, the gap in r²SCAN of a compound of Pb, Bi or Po can be far wider than the real one, as it is in PbTe and Bi₂Te₃.", "With spin–orbit coupling a gap in r²SCAN is usually too narrow, so it needn't be nearer the real one than the gap without."], "values": {"formation_energy_with_its_atom_put_in_its_element_eV": 3.32, "the_same_with_no_atom_moved_eV": 3.7, "element_as": "O₂ molecules", "change_of_net_moment_muB": 0.0}, "structure": {"cell": {"a": 3.92, "b": 11.965, "c": 3.849}, "sites": [["Bi", "4g", 0.1111, 0.3556, 0], ["O", "4g", 0.4232, 0.7486, 0], ["S", "2a", 0, 0, 0]], "relaxed_in": "r²SCAN", "starting_structure": "a calculated one from the Materials Project"}, "ground_state": {"method": "r²SCAN", "program": "dft", "energy_above_hull_meV_per_atom": 0, "magnetic_order": "none"}, "notes_on_the_results": {"notes": ["Relaxing moves the nearest atoms: 4 Bi by between 0.37 Å inwards and 0.20 Å outwards.", "The crystal's gap in r²SCAN is 1.23 eV, and the vacancy leaves 2.0 electrons in it, about 0.7 eV above the valence band.", "A learned potential (PET-OMat) gave DFT its first guess. It also pushed the atoms around this vacancy to look for other minima, and the lowest that it reached in that way led DFT to the same energy as another starting structure. From the undistorted crystal, DFT reached the same energy."]}, "run_times": {"this_property": ["The learned potential PET-OMat, relaxations of a supercell with a vacancy (79 atoms, 1 defect position): 40 s on 16 vCPUs (Intel Xeon).", "r²SCAN relaxation in a fixed cell, 4 runs (4 k-points): from 2.6 min (80 atoms, 5 steps) to 7.4 min (79 atoms, 12 steps) on 16 vCPUs (AMD EPYC), summing to 21 min.", "r²SCAN single point, 8 runs (79 atoms): from 13 s (4 k-points) to 2.0 min (4 k-points, spin-polarised) on 16 vCPUs, summing to 8.2 min.", "r²SCAN single point (10 atoms, 128 k-points): 4 s on 4 vCPUs (AMD EPYC).", "Together these used 8.0 vCPU-hours.", "Its runs, timed or not, include those on the perfect crystal, but not any shared ones behind its element's energy."]}}